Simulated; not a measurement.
{"reaction": "SiMe3(OEt) + HF → SiMe2F(OEt) + CH4", "what": "Exchange of Me in ethoxytrimethylsilane with HF, in the gas", "ligands": {"Me": "methyl", "OEt": "ethoxo"}, "about": "Each species is calculated as one uncharged molecule in vacuum, in its lowest form found, whatever its form in a real solid, liquid or vapour. Molecules are chosen to fill series, and some have never been made.", "series": ["Exchange of Me in SiMe3Z with HF, in the gas", "Exchange of Me in SiMe3(OEt) with a co-reactant, in the gas"], "method": {"program": "The DFT code, in Gaussian basis sets, with all electrons and scalar relativity (X2C).", "structures": "Shapes, conformers and spins were searched with the learned potential OrbMol-v2. The lowest few of each spin were then relaxed in PBE0-D3(BJ), which also gave the harmonic vibrations. That used x2c-TZVPPall on C and H, and the energies' basis on other atoms.", "energies": "Single points on those structures, each with a search for lower electronic states, in x2c-TZVPPall (quadruple zeta from K on) with added diffuse functions, and with no counterpoise correction. Open shells are unrestricted, and so is a singlet where that lowers it. Each species has the spin that is lowest in ωB97M-V, which is the main method. ωB97M(2) is a double hybrid.", "CCSD(T)": "On restricted Hartree–Fock orbitals, in x2c-TZVPPall, plus MP2's change on going to x2c-QZVPPall with added diffuse functions. Hf to Hg instead have cc-pwCVTZ-PP and cc-pwCVQZ-PP, with core potentials. The valence is correlated, with any shells just under it, and the rest is frozen. It isn't extrapolated to a complete basis.", "thermal_terms": "An ideal gas at 1 bar, of rigid rotors with PBE0-D3(BJ)'s unscaled harmonic vibrations. The entropy of modes under about 100 cm⁻¹ is damped by Grimme's formula. Only one conformer counts, so entropies and free energies of floppy molecules are rough. All the methods share these terms, and the spin–orbit shift.", "charges_and_bond_orders": "Intrinsic charges and spin populations come from the DFT code's own form of intrinsic atomic orbitals, and bond orders are Wiberg–Mayer indices in similar orbitals.", "spin_orbit_coupling": "Only degenerate radicals' first-order lowering is counted, from their PBE0 orbitals, or for a free atom from the DFT code's built-in PBE atom."}, "check_against_measurements": "On 30 measured exchange enthalpies (nearly all the mean, per ligand, of replacing all of a centre's halides, methyls or hydrides with HF or water), ωB97M-V is off by a mean of 5 kJ/mol (11%), and passes the marks that were set beforehand. Its changes between like molecules are 19% off, and 58 of the 58 clear ones have the right sign. The other methods' mean errors are PBE0-D3(BJ) 15% on 32, r²SCAN-D4 10% on 32, ωB97M(2) 9.7%, CCSD(T) 7.6%. Cases that the two ωB97M functionals were probably fitted to don't count for those.", "check_of_the_search": "Of 139 random reactions that were searched again, with 2.5 times the effort and other random starts, 0 of 263 species and 2 of 32 saddles came out over 4 kJ/mol lower. The largest fall in a barrier was 41 kJ/mol (13%). The reaction enthalpies moved by a mean of 0.1 kJ/mol (0.04%). That leaves out 1 whose repeat hadn't ended.", "products_less_reactants": {"enthalpy_at_298_K_kJ_per_mol": {"ωB97M-V": -160.2, "PBE0-D3(BJ)": -151.3, "r²SCAN-D4": -165.4, "ωB97M(2)": -160.3, "CCSD(T)": -160.8}, "agreement": "The 5 values agree on its sign. They span 14 kJ/mol, or 9% of ωB97M-V's.", "its_parts_kJ_per_mol": {"ωB97M-V electronic energy": -163.6, "spin–orbit shift": 0.0, "PBE0-D3(BJ) zero-point energy": 4.8, "heating to 298 K": -1.5}, "PBE0-D3(BJ)_entropy_at_298_K_J_per_mol_K": 2, "ωB97M-V_Gibbs_energy_at_1_bar_kJ_per_mol": {"298 K": -161, "500 K": -160, "700 K": -159}, "D3(BJ)_dispersion's_part_of_PBE0's_value_kJ_per_mol": 6.2}, "barrier": {"path": "One step, in the reactant's spin, in which one molecule of the co-reactant binds to the centre, and passes a hydrogen to the leaving ligand's donor atom. No other mechanism was searched, and one may be faster. Any complex of the two reactants isn't calculated here. Where a Lewis acid meets a base such as NH3 or H2O, the barrier from their complex can be higher by 100 kJ/mol or more.", "search": "It's the lowest found in 32 tries with the learned potential OrbMol-v2, refined in PBE0-D3(BJ). Only the potential's own saddle, which lies close by, was followed downhill to both sides.", "check_against_measurements": "This kind of step is unchecked, as the check had no such case. A check on 9 measured activation energies (of β-hydride elimination from alkyls of B, Al and Ga, and of the decay of SiH4, Si2H6 and GeH4) missed its marks, as only 5 gave a saddle in PBE0. With ωB97M-V added for such saddles, 9 of the same cases give one, and ωB97M-V is off by a mean of 10 kJ/mol (6.3%), and most on Si2H6, whose saddle lies under its products. Its changes between like molecules are 83% off, and too few are clear for a verdict.", "from_the_separate_reactants_to_the_saddle_without_tunnelling": {"enthalpy_at_298_K_kJ_per_mol": {"ωB97M-V": 123.6, "PBE0-D3(BJ)": 120.7, "r²SCAN-D4": 108.5, "ωB97M(2)": 132.3, "CCSD(T)": 138.4}, "agreement": "The 5 values agree on its sign. They span 30 kJ/mol, or 24% of ωB97M-V's.", "its_parts_kJ_per_mol": {"ωB97M-V electronic energy": 128.7, "spin–orbit shift": 0.0, "PBE0-D3(BJ) zero-point energy": 1.4, "heating to 298 K": -6.4}, "PBE0-D3(BJ)_entropy_at_298_K_J_per_mol_K": -153, "ωB97M-V_Gibbs_energy_at_1_bar_kJ_per_mol": {"298 K": 169, "500 K": 200, "700 K": 231}, "D3(BJ)_dispersion's_part_of_PBE0's_value_kJ_per_mol": -7.1}, "saddle_in_PBE0-D3(BJ)": {"imaginary_wavenumber_cm⁻¹": 828, "breaking": [{"bond": "F–H", "length_Å": 1.231, "order": 0.28}, {"bond": "Si–C", "length_Å": 2.159, "order": 0.41}], "forming": [{"bond": "C–H", "length_Å": 1.294, "order": 0.46}, {"bond": "Si–F", "length_Å": 2.046, "order": 0.23}], "moving_hydrogen's_intrinsic_charge_e": 0.34, "centre's_intrinsic_charge_e": 1.49, "atoms_Å": "Si 0.000 0.000 0.000; C 1.133 -1.298 -0.702; H 1.688 -0.867 -1.536; H 1.872 -1.623 0.033; H 0.578 -2.172 -1.046; C 0.411 0.510 2.057; H 1.133 1.104 2.632; H 0.503 -0.513 2.416; H -0.578 0.910 2.270; C -0.829 1.306 -1.019; H -1.782 0.943 -1.402; H -1.018 2.193 -0.411; H -0.180 1.610 -1.839; C -2.510 -2.905 0.787; C -1.359 -2.039 1.241; O -1.349 -0.837 0.514; H -3.455 -2.374 0.910; H -2.401 -3.166 -0.267; H -2.551 -3.827 1.370; H -1.461 -1.817 2.311; H -0.413 -2.583 1.114; F 1.641 1.223 -0.013; H 1.124 0.950 1.071"}}, "rates": {"method": "Transition-state theory for this one path, with no tunnelling or recrossing, for a free precursor molecule in 100 Pa of the co-reactant. It's capped where the step or its reverse would outrun the collisions of hard spheres 5 Å across. Where the two bind by over about 90 kJ/mol, most of the precursor can be held as their complex, and reacts more slowly than this. It's the forward rate alone, in the high-pressure limit, so a small molecule at a reactor's pressure can be far slower, and a surface far faster. The rates aren't checked against measurements, and an error of 10 kJ/mol changes one 8-fold at 300 °C. The methods share their entropies, whose error can be tenfold too, and isn't in the spread.", "200 °C": {"log10_of_the_rate_per_s": {"ωB97M-V": -11.7, "PBE0-D3(BJ)": -11.3, "r²SCAN-D4": -10.0, "ωB97M(2)": -12.6, "CCSD(T)": -13.3}, "spread_across_methods_in_powers_of_ten": 3.3, "in_ωB97M-V": {"set_by": "the saddle", "ΔH_kJ_per_mol": 123, "log10_of_the_prefactor_of_exp(−ΔH/RT)_per_s": 1.9}}, "300 °C": {"log10_of_the_rate_per_s": {"ωB97M-V": -9.2, "PBE0-D3(BJ)": -9.0, "r²SCAN-D4": -7.8, "ωB97M(2)": -10.0, "CCSD(T)": -10.6}, "spread_across_methods_in_powers_of_ten": 2.7, "in_ωB97M-V": {"set_by": "the saddle", "ΔH_kJ_per_mol": 122, "log10_of_the_prefactor_of_exp(−ΔH/RT)_per_s": 1.9}}, "400 °C": {"log10_of_the_rate_per_s": {"ωB97M-V": -7.5, "PBE0-D3(BJ)": -7.3, "r²SCAN-D4": -6.3, "ωB97M(2)": -8.2, "CCSD(T)": -8.6}, "spread_across_methods_in_powers_of_ten": 2.3, "in_ωB97M-V": {"set_by": "the saddle", "ΔH_kJ_per_mol": 122, "log10_of_the_prefactor_of_exp(−ΔH/RT)_per_s": 2.0}}}, "species": [{"species": "SiMe3(OEt)", "name": "ethoxytrimethylsilane", "formula": "C5H14OSi", "spin": "singlet", "starts_relaxed": {"by the learned potential": 32, "by DFT, until clearly higher": 3}, "in_PBE0-D3(BJ)": {"bonds_to_the_centre": [{"ligand": "Me", "count": 3, "distances_Å": {"Si–C": 1.87}, "bond_order": 0.85, "relaxed_force_constant_N_per_m": 284, "ligand's_intrinsic_charge_e": -0.32}, {"ligand": "OEt", "count": 1, "distances_Å": {"Si–O": 1.655}, "bond_order": 0.77, "relaxed_force_constant_N_per_m": 434, "ligand's_intrinsic_charge_e": -0.46}], "angles_degrees": {"C–Si–C": [109, 111], "C–Si–O": [105, 110]}, "centre's_charge_e": {"intrinsic": 1.39, "Bader": 2.97}, "dipole_moment_D": 0.94, "highest_filled_level_eV": -7.56, "orbital_gap_eV": 7.32, "zero_point_energy_kJ_per_mol": 476.3, "entropy_at_298_K_J_per_mol_K": 431, "strongest_harmonic_infrared_bands_[cm⁻¹,km/mol]": [[859, 210], [876, 125], [977, 99], [1157, 278], [1274, 131]], "atoms_Å": "Si 0.000 0.000 0.000; C 1.432 -0.939 -0.753; H 2.296 -0.283 -0.886; H 1.747 -1.771 -0.119; H 1.164 -1.343 -1.732; C 0.494 0.634 1.689; H 1.338 1.324 1.610; H 0.799 -0.179 2.352; H -0.332 1.166 2.165; C -0.539 1.396 -1.106; H -0.844 1.019 -2.084; H -1.387 1.929 -0.671; H 0.272 2.113 -1.256; C -2.707 -2.814 0.778; C -1.345 -2.174 0.883; O -1.324 -0.986 0.127; H -3.476 -2.138 1.154; H -2.939 -3.048 -0.262; H -2.743 -3.738 1.358; H -1.114 -1.959 1.935; H -0.577 -2.869 0.519"}}, {"species": "HF", "name": "hydrogen fluoride", "formula": "HF", "smiles": "F", "spin": "singlet"}, {"species": "SiMe2F(OEt)", "name": "ethoxyfluorodimethylsilane", "formula": "C4H11FOSi", "spin": "singlet", "starts_relaxed": {"by the learned potential": 32, "by DFT, until clearly higher": 3}, "in_PBE0-D3(BJ)": {"bonds_to_the_centre": [{"ligand": "Me", "count": 2, "distances_Å": {"Si–C": 1.846}, "bond_order": 0.87, "relaxed_force_constant_N_per_m": 313, "ligand's_intrinsic_charge_e": -0.3}, {"ligand": "F", "count": 1, "distances_Å": {"Si–F": 1.609}, "bond_order": 0.64, "relaxed_force_constant_N_per_m": 480, "ligand's_intrinsic_charge_e": -0.57}, {"ligand": "OEt", "count": 1, "distances_Å": {"Si–O": 1.633}, "bond_order": 0.8, "relaxed_force_constant_N_per_m": 478, "ligand's_intrinsic_charge_e": -0.45}], "angles_degrees": {"C–Si–C": [115], "C–Si–F": [106, 109], "C–Si–O": [107, 112], "F–Si–O": [108]}, "centre's_charge_e": {"intrinsic": 1.64, "Bader": 3.08}, "dipole_moment_D": 1.57, "highest_filled_level_eV": -8.14, "orbital_gap_eV": 7.9, "zero_point_energy_kJ_per_mol": 388.4, "entropy_at_298_K_J_per_mol_K": 420, "strongest_harmonic_infrared_bands_[cm⁻¹,km/mol]": [[821, 139], [866, 106], [904, 169], [1157, 354], [1284, 102]], "atoms_Å": "Si 0.000 0.000 0.000; C 1.320 -1.282 0.148; H 2.307 -0.846 -0.019; H 1.311 -1.735 1.141; H 1.166 -2.073 -0.588; C 0.167 1.421 1.181; H 1.130 1.920 1.050; H 0.101 1.078 2.216; H -0.616 2.164 1.019; F 0.066 0.634 -1.477; C -3.779 -1.183 0.271; C -2.700 -0.143 0.102; O -1.432 -0.768 0.166; H -3.714 -1.932 -0.519; H -3.676 -1.688 1.233; H -4.766 -0.718 0.227; H -2.813 0.369 -0.860; H -2.781 0.616 0.890"}}, {"species": "CH4", "name": "methane", "formula": "CH4", "smiles": "C", "spin": "singlet"}], "run_times": ["search over shapes, conformers and spins, with the learned potential OrbMol-v2, 4 runs (2 to 21 atoms): 10 to 142 s each on 4 vCPUs (AMD EPYC).", "PBE0-D3(BJ) relaxations and vibrations, in the DFT code, 2 runs (18 to 21 atoms): 45 to 62 s each on 8 vCPUs (AMD EPYC).", "single points in four functionals, with PBE0's charges and bond orders, in the DFT code, 3 runs (18 to 23 atoms): 43 to 77 s each on 8 vCPUs (AMD EPYC).", "PBE0-D3(BJ) relaxations and vibrations, in the DFT code, 2 runs (2 to 5 atoms): 4 to 7 s each on 4 vCPUs (AMD EPYC).", "single points in four functionals, with PBE0's charges and bond orders, in the DFT code, 2 runs (2 to 5 atoms): 9 to 14 s each on 4 vCPUs (AMD EPYC).", "CCSD(T) in a triple-zeta basis, and MP2 in a quadruple-zeta one, in the DFT code, 2 runs (18 to 21 atoms): 126 to 178 s each on 16 vCPUs (AMD EPYC).", "CCSD(T) in a triple-zeta basis, and MP2 in a quadruple-zeta one, in the DFT code, 2 runs (2 to 5 atoms): 3 to 5 s each on 4 vCPUs (AMD EPYC).", "search for the saddle point, with the learned potential OrbMol-v2 (23 atoms): 409 s on 4 vCPUs (AMD EPYC).", "PBE0-D3(BJ) saddle search and vibrations, in the DFT code (23 atoms): 65 s on 8 vCPUs (AMD EPYC).", "CCSD(T) in a triple-zeta basis, and MP2 in a quadruple-zeta one, in the DFT code (23 atoms): 205 s on 32 vCPUs (AMD EPYC)."]}